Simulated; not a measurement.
{"series": "Wet etching by HF, with 6 further water molecules: Si(OH)₃ bound to another Si through O", "what_changes": "the group that leaves", "about": "These values are gathered from the members' own records, and the series may have further members that aren't given here. A pair of members is compared in the methods that have both. The methods disagree on it if two put it in opposite orders, each by more than any stated margin, and it's otherwise too close to tell if one is within that margin. Signs are counted likewise. A percentage is null where the mean size is within the margin. Agreement between methods doesn't show that they're right.", "quantities": [{"quantity": "the free-energy barrier at 25 °C, in kJ/mol, as the largest rise from the separate reactants, their complex or an intermediate", "methods_and_checks": ["Each cluster is a free molecule, whose name gives the bond that breaks after a dash, or as atoms 1 and 2 of its SMILES, and one step's rate isn't a film's etch rate. The functionals' values are def2-TZVPD single points by PySCF 2.15.1, in SMD water unless another continuum is named, on B3LYP-D4's structures, which a learned potential proposed, and with B3LYP-D4's vibrations. Any CCSD(T) is Psi4 1.11's DLPNO, with MP2's correction to the basis limit and ωB97M-V's solvation. The separate reactants are the cluster alone, and the etchant with its waters, each at 1 mol/L but for water, which is pure. Every method's barrier is along the path whose top is the lowest found by ωB97M-V, though it may start from a minimum beside that path, and every method's highest free energy is on that same path, which needn't be the lowest by the other methods. These calculations missed their check against measurements. ωB97M-V's barriers are 13 kJ/mol (17%) off on average for molecules in water, and order 49 of 53 clearly different pairs rightly, but its differences are about as far off as the measured ones are large. Against films' etch rates it's 27 kJ/mol (30%) off for Si, Ge and their compounds, and 44 (54%) too low for metals' oxides. It orders only 24 of 35 clear pairs of films rightly, and wrongly makes nitride faster than silica in dilute HF, and Ge slower than Si in H₂O₂."], "members": [{"member": "Si(OH)₃–OSiH₃", "note": "Associative.", "ωB97M-V": 56.1, "PBE0-D3(BJ)": 59.6, "r²SCAN-D4": 47.7, "LC-ωPBE-D3(BJ)": 63.4, "ωB97M-V in C-PCM": 67.7}, {"member": "Si(OH)₃–OSi(OH)₃", "note": "Associative.", "ωB97M-V": 44.5, "PBE0-D3(BJ)": 42.7, "r²SCAN-D4": 37.4, "LC-ωPBE-D3(BJ)": 50.9, "ωB97M-V in C-PCM": 55.5}], "agreement": {"margin": 4.0, "all methods": {"on_each_member's_sign": {"agree": 2, "disagree": 0}, "on_each_pair's_order": {"agree": 1, "disagree": 0}}, "PBE0-D3(BJ) against ωB97M-V": {"on_each_member's_sign": {"agree": 2, "disagree": 0}, "on_each_pair's_order": {"agree": 1, "disagree": 0}, "mean_difference": 0.85, "mean_absolute_difference_as_percent_of_the_mean_size": 5.3, "mean_absolute_difference_in_changes_between_members_as_percent_of_their_mean_size": 45.7}, "r²SCAN-D4 against ωB97M-V": {"on_each_member's_sign": {"agree": 2, "disagree": 0}, "on_each_pair's_order": {"agree": 1, "disagree": 0}, "mean_difference": -7.75, "mean_absolute_difference_as_percent_of_the_mean_size": 15.4, "mean_absolute_difference_in_changes_between_members_as_percent_of_their_mean_size": 11.2}, "LC-ωPBE-D3(BJ) against ωB97M-V": {"on_each_member's_sign": {"agree": 2, "disagree": 0}, "on_each_pair's_order": {"agree": 1, "disagree": 0}, "mean_difference": 6.85, "mean_absolute_difference_as_percent_of_the_mean_size": 13.6, "mean_absolute_difference_in_changes_between_members_as_percent_of_their_mean_size": 7.8}, "ωB97M-V in C-PCM against ωB97M-V": {"on_each_member's_sign": {"agree": 2, "disagree": 0}, "on_each_pair's_order": {"agree": 1, "disagree": 0}, "mean_difference": 11.3, "mean_absolute_difference_as_percent_of_the_mean_size": 22.5, "mean_absolute_difference_in_changes_between_members_as_percent_of_their_mean_size": 5.2}}}, {"quantity": "the path's highest free energy above the separate reactants at 25 °C, in kJ/mol", "methods_and_checks": ["Each cluster is a free molecule, whose name gives the bond that breaks after a dash, or as atoms 1 and 2 of its SMILES, and one step's rate isn't a film's etch rate. The functionals' values are def2-TZVPD single points by PySCF 2.15.1, in SMD water unless another continuum is named, on B3LYP-D4's structures, which a learned potential proposed, and with B3LYP-D4's vibrations. Any CCSD(T) is Psi4 1.11's DLPNO, with MP2's correction to the basis limit and ωB97M-V's solvation. The separate reactants are the cluster alone, and the etchant with its waters, each at 1 mol/L but for water, which is pure. Every method's barrier is along the path whose top is the lowest found by ωB97M-V, though it may start from a minimum beside that path, and every method's highest free energy is on that same path, which needn't be the lowest by the other methods. These calculations missed their check against measurements. ωB97M-V's barriers are 13 kJ/mol (17%) off on average for molecules in water, and order 49 of 53 clearly different pairs rightly, but its differences are about as far off as the measured ones are large. Against films' etch rates it's 27 kJ/mol (30%) off for Si, Ge and their compounds, and 44 (54%) too low for metals' oxides. It orders only 24 of 35 clear pairs of films rightly, and wrongly makes nitride faster than silica in dilute HF, and Ge slower than Si in H₂O₂."], "members": [{"member": "Si(OH)₃–OSiH₃", "ωB97M-V": 56.1, "PBE0-D3(BJ)": 59.6, "r²SCAN-D4": 47.7, "LC-ωPBE-D3(BJ)": 63.4, "ωB97M-V in C-PCM": 67.7}, {"member": "Si(OH)₃–OSi(OH)₃", "ωB97M-V": 44.5, "PBE0-D3(BJ)": 42.7, "r²SCAN-D4": 32.1, "LC-ωPBE-D3(BJ)": 50.9, "ωB97M-V in C-PCM": 55.5}], "agreement": {"margin": 4.0, "all methods": {"on_each_member's_sign": {"agree": 2, "disagree": 0}, "on_each_pair's_order": {"agree": 1, "disagree": 0}}, "PBE0-D3(BJ) against ωB97M-V": {"on_each_member's_sign": {"agree": 2, "disagree": 0}, "on_each_pair's_order": {"agree": 1, "disagree": 0}, "mean_difference": 0.85, "mean_absolute_difference_as_percent_of_the_mean_size": 5.3, "mean_absolute_difference_in_changes_between_members_as_percent_of_their_mean_size": 45.7}, "r²SCAN-D4 against ωB97M-V": {"on_each_member's_sign": {"agree": 2, "disagree": 0}, "on_each_pair's_order": {"agree": 1, "disagree": 0}, "mean_difference": -10.4, "mean_absolute_difference_as_percent_of_the_mean_size": 20.7, "mean_absolute_difference_in_changes_between_members_as_percent_of_their_mean_size": 34.5}, "LC-ωPBE-D3(BJ) against ωB97M-V": {"on_each_member's_sign": {"agree": 2, "disagree": 0}, "on_each_pair's_order": {"agree": 1, "disagree": 0}, "mean_difference": 6.85, "mean_absolute_difference_as_percent_of_the_mean_size": 13.6, "mean_absolute_difference_in_changes_between_members_as_percent_of_their_mean_size": 7.8}, "ωB97M-V in C-PCM against ωB97M-V": {"on_each_member's_sign": {"agree": 2, "disagree": 0}, "on_each_pair's_order": {"agree": 1, "disagree": 0}, "mean_difference": 11.3, "mean_absolute_difference_as_percent_of_the_mean_size": 22.5, "mean_absolute_difference_in_changes_between_members_as_percent_of_their_mean_size": 5.2}}}, {"quantity": "the free energy of the whole reaction with the neutral reagent, between separate molecules with no explicit water at 25 °C, in kJ/mol", "methods_and_checks": ["Each cluster is a free molecule, whose name gives the bond that breaks after a dash, or as atoms 1 and 2 of its SMILES, and one step's rate isn't a film's etch rate. The functionals' values are def2-TZVPD single points by PySCF 2.15.1, in SMD water unless another continuum is named, on B3LYP-D4's structures, which a learned potential proposed, and with B3LYP-D4's vibrations. Any CCSD(T) is Psi4 1.11's DLPNO, with MP2's correction to the basis limit and ωB97M-V's solvation. The separate reactants are the cluster alone, and the etchant with its waters, each at 1 mol/L but for water, which is pure.", "Against eight measured equilibria, ωB97M-V's net reactions are 28 kJ/mol (109%) too favourable for the four in which HF replaces a borate's OH, and 6 (47%) off on average for the rest.", "Against the NBS tables (Wagman et al., J. Phys. Chem. Ref. Data 11, Suppl. 2, 1982), ωB97M-V in SMD hydrates a lone HF 14 kJ/mol (43%) too weakly, and a water 4 kJ/mol (16%) too strongly, which by itself makes the side with HF too high."], "members": [{"member": "Si(OH)₃–OSiH₃", "ωB97M-V": -29.5, "PBE0-D3(BJ)": -27.8, "r²SCAN-D4": -32.4, "LC-ωPBE-D3(BJ)": -26.5, "CCSD(T)": -28.0, "ωB97M-V in C-PCM": -26.4}, {"member": "Si(OH)₃–OSi(OH)₃", "ωB97M-V": -34.1, "PBE0-D3(BJ)": -32.7, "r²SCAN-D4": -37.0, "LC-ωPBE-D3(BJ)": -31.2, "CCSD(T)": -33.4, "ωB97M-V in C-PCM": -30.8}], "agreement": {"margin": 4.0, "all methods": {"on_each_member's_sign": {"agree": 2, "disagree": 0}, "on_each_pair's_order": {"agree": 1, "disagree": 0}}, "PBE0-D3(BJ) against ωB97M-V": {"on_each_member's_sign": {"agree": 2, "disagree": 0}, "on_each_pair's_order": {"agree": 1, "disagree": 0}, "mean_difference": 1.55, "mean_absolute_difference_as_percent_of_the_mean_size": 4.9, "mean_absolute_difference_in_changes_between_members_as_percent_of_their_mean_size": 6.5}, "r²SCAN-D4 against ωB97M-V": {"on_each_member's_sign": {"agree": 2, "disagree": 0}, "on_each_pair's_order": {"agree": 1, "disagree": 0}, "mean_difference": -2.9, "mean_absolute_difference_as_percent_of_the_mean_size": 9.1, "mean_absolute_difference_in_changes_between_members_as_percent_of_their_mean_size": 0.0}, "LC-ωPBE-D3(BJ) against ωB97M-V": {"on_each_member's_sign": {"agree": 2, "disagree": 0}, "on_each_pair's_order": {"agree": 1, "disagree": 0}, "mean_difference": 2.95, "mean_absolute_difference_as_percent_of_the_mean_size": 9.3, "mean_absolute_difference_in_changes_between_members_as_percent_of_their_mean_size": 2.2}, "CCSD(T) against ωB97M-V": {"on_each_member's_sign": {"agree": 2, "disagree": 0}, "on_each_pair's_order": {"agree": 1, "disagree": 0}, "mean_difference": 1.1, "mean_absolute_difference_as_percent_of_the_mean_size": 3.5, "mean_absolute_difference_in_changes_between_members_as_percent_of_their_mean_size": 17.4}, "ωB97M-V in C-PCM against ωB97M-V": {"on_each_member's_sign": {"agree": 2, "disagree": 0}, "on_each_pair's_order": {"agree": 1, "disagree": 0}, "mean_difference": 3.2, "mean_absolute_difference_as_percent_of_the_mean_size": 10.1, "mean_absolute_difference_in_changes_between_members_as_percent_of_their_mean_size": 4.3}}}]}